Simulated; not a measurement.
{"formula": "NiRh4Ir5", "space_group": "P4/mmm", "property": "relaxed structure and formation energy", "method": {"name": "r²SCAN", "program": "our DFT code", "known_error": "On alloys and other crystals with few anions or none in our tests, it missed measured formation enthalpies by 0.05 eV per atom and volumes by 1.5% on average. Its competing phases and elements may have used any of our builds. Put on one zero, their energies agreed within 0.13 meV per atom in nine of ten, but about one magnetic run in fifty ended in another state."}, "notes": ["A learned potential took the relaxation's first steps, and DFT finished it. No distortion of lower symmetry was looked for, except any that an order of spins or orbitals brings, so the crystal may be unstable against one.", "The values with spin–orbit coupling rest on a further run, with no atom moved. All the others leave it out. In our tests on six compounds, our DFT code and VASP differed by 0.01 eV per atom on average in the coupling's effect on the formation energy.", "The hull is built from a list of measured and predicted phases of these elements, in the same method. Most of those were relaxed by a learned potential and then loosely by DFT, which in a few left the potential's cell as it was.", "In our tests the cohesive energies of 22 transition metals missed by 0.4 eV per atom on average, and a compound carries its elements' errors in proportion.", "The states at the Fermi level are averaged over about 0.1 eV.", "A label such as Rh1 counts that element's sites, in the structure's order.", "The formation energy is relative to ferromagnetic fcc Ni, fcc Rh and fcc Ir.", "Our list of phases has no other structure of this formula, so none was compared."], "structure": {"cell": {"a": 2.695, "c": 18.773}, "sites": [["Ni", "1a", 0, 0, 0], ["Rh", "2g", 0, 0, 0.1936], ["Rh", "2g", 0, 0, 0.398], ["Ir", "1d", 0.5, 0.5, 0.5], ["Ir", "2h", 0.5, 0.5, 0.092], ["Ir", "2h", 0.5, 0.5, 0.2957]], "relaxed_in": "r²SCAN", "before_relaxation": {"source": "a calculated one from the Alexandria database", "space_group": "P4/mmm", "cell": {"a": 2.726, "c": 18.926}, "sites": [["Ni", "1a", 0, 0, 0], ["Rh", "2g", 0, 0, 0.1938], ["Rh", "2g", 0, 0, 0.3981], ["Ir", "1d", 0.5, 0.5, 0.5], ["Ir", "2h", 0.5, 0.5, 0.0924], ["Ir", "2h", 0.5, 0.5, 0.2957]]}}, "values": {"formation_energy_eV_per_atom": 0.0, "energy_above_hull_meV_per_atom": 26, "cohesive_energy_eV_per_atom": 6.2, "band_gap_eV": 0.0, "states_at_fermi_level_per_eV_per_atom": 1.06, "unenhanced_sommerfeld_coefficient_mJ_per_K2_per_mol_of_atoms": 2.51, "density_g_per_cm3": 17.43, "volume_Å3_per_atom": 13.64, "magnetic_order": "none", "formation_energy_with_spin_orbit_eV_per_atom": -0.014, "band_gap_with_spin_orbit_eV": 0.0, "states_at_fermi_level_with_spin_orbit_per_eV_per_atom": 1.07, "dimensions_of_bonding": 3, "is_polar": false, "nearest_neighbours_Å": {"Ni–Ir": 2.57, "Ir–Ir": 2.7, "Rh–Rh": 2.7}, "neighbours": {"Ni": "8 Ir at 2.57 Å and 4 Ni at 2.70 Å [cuboctahedron]", "Rh1": "4 Rh at 2.70 Å and 8 Ir at 2.70 Å [cuboctahedron]", "Rh2": "4 Rh at 2.70 Å and 8 Ir (4 at 2.70 and 4 at 2.71 Å) [cuboctahedron]", "Ir1": "4 Ir at 2.70 Å and 8 Rh at 2.70 Å [cuboctahedron]", "Ir2": "4 Ni at 2.57 Å, 4 Ir at 2.70 Å and 4 Rh at 2.70 Å [cuboctahedron]", "Ir3": "4 Ir at 2.70 Å and 8 Rh (4 at 2.70 and 4 at 2.71 Å) [cuboctahedron]"}, "shortest_distances_of_other_pairs_Å": {"Ni–Rh": 3.63}, "lowest_mixture_of_other_formulas": [{"formula": "Rh4Ir5", "space_group": "I4/mmm", "share_of_atoms": 0.6, "formation_energy_eV_per_atom": -0.028, "structure_is_from": "OQMD"}, {"formula": "NiIr", "space_group": "I4_1/amd", "share_of_atoms": 0.2, "formation_energy_eV_per_atom": -0.021, "structure_is_from": "Alexandria"}, {"formula": "Rh2Ir", "space_group": "Immm", "share_of_atoms": 0.2, "formation_energy_eV_per_atom": -0.025, "structure_is_from": "Alexandria"}], "energy_above_that_mixture_meV_per_atom": 26}, "notes_on_the_results": {"notes": ["No lower state came from starting with parallel or opposed spins. The first, coarse run had moments, which died in the relaxation."]}, "run_times": {"relaxation_and_ground_state": ["The learned potential PET-OMat, first guess at the structure, which DFT may not use (10 atoms): 9 s on 4 vCPUs (Intel Xeon).", "Our DFT code, r²SCAN single point, 20 runs: from 7 s (10 atoms, 256 k-points, light settings) to 29 s (20 atoms, 128 k-points, spin-polarised, light settings) on 4 vCPUs (AMD EPYC), summing to 5.3 min.", "Our DFT code, r²SCAN single point, 2 runs (20 atoms, 162 k-points, spin-polarised, light settings): 9 to 34 s each on 16 vCPUs.", "Our DFT code, r²SCAN relaxation, 2 runs (10 atoms, 288 k-points, spin-polarised, 5 steps): 16 to 27 s each on 16 vCPUs.", "Our DFT code, r²SCAN single point with band energies (10 atoms, 400 k-points, bands at 198 k-points): 11 s on 16 vCPUs (AMD EPYC).", "Our DFT code, r²SCAN single point with density of states (10 atoms, 162 k-points, 1,296-point k-mesh for the density of states): 14 s on 4 vCPUs (AMD EPYC).", "Our DFT code, r²SCAN+SOC single point with density of states (10 atoms, 162 k-points, 1,296-point k-mesh for the density of states): 40 s on 16 vCPUs (Intel Xeon).", "Together these used 59 vCPU-minutes."]}}